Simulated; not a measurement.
{"reaction": "Ge(OEt)4 + H2O → Ge(OH)(OEt)3 + EtOH", "what": "Exchange of OEt in tetraethoxygermane with H2O, in the gas", "ligands": {"OEt": "ethoxo", "OH": "hydroxo"}, "about": "Each species is calculated as one uncharged molecule in vacuum, in its lowest form found, whatever its form in a real solid, liquid or vapour. Molecules are chosen to fill series, and some have never been made.", "series": ["Exchange of OEt in M(OEt)4 with H2O, in the gas", "Exchange of X in GeX4 with H2O, in the gas", "Exchange of OEt in Ge(OEt)4 with a co-reactant, in the gas"], "method": {"program": "The DFT code, in Gaussian basis sets, with all electrons and scalar relativity (X2C).", "structures": "Shapes, conformers and spins were searched with the learned potential OrbMol-v2. The lowest few of each spin were then relaxed in PBE0-D3(BJ), which also gave the harmonic vibrations. That used x2c-TZVPPall on C and H, and the energies' basis on other atoms.", "energies": "Single points on those structures, each with a search for lower electronic states, in x2c-TZVPPall (quadruple zeta from K on) with added diffuse functions, and with no counterpoise correction. Open shells are unrestricted, and so is a singlet where that lowers it. Each species has the spin that is lowest in ωB97M-V, which is the main method. ωB97M(2) is a double hybrid.", "CCSD(T)": "On restricted Hartree–Fock orbitals, in x2c-TZVPPall, plus MP2's change on going to x2c-QZVPPall with added diffuse functions. Hf to Hg instead have cc-pwCVTZ-PP and cc-pwCVQZ-PP, with core potentials. The valence is correlated, with any shells just under it, and the rest is frozen. It isn't extrapolated to a complete basis.", "thermal_terms": "An ideal gas at 1 bar, of rigid rotors with PBE0-D3(BJ)'s unscaled harmonic vibrations. The entropy of modes under about 100 cm⁻¹ is damped by Grimme's formula. Only one conformer counts, so entropies and free energies of floppy molecules are rough. All the methods share these terms, and the spin–orbit shift.", "charges_and_bond_orders": "Intrinsic charges and spin populations come from the DFT code's own form of intrinsic atomic orbitals, and bond orders are Wiberg–Mayer indices in similar orbitals.", "spin_orbit_coupling": "Only degenerate radicals' first-order lowering is counted, from their PBE0 orbitals, or for a free atom from the DFT code's built-in PBE atom."}, "check_against_measurements": "This reaction counts as unchecked, as the check had too few cases like it. On 30 measured exchange enthalpies (nearly all the mean, per ligand, of replacing all of a centre's halides, methyls or hydrides with HF or water), ωB97M-V is off by a mean of 5 kJ/mol (11%), and passes the marks that were set beforehand.", "check_of_the_search": "Of 139 random reactions that were searched again, with 2.5 times the effort and other random starts, 0 of 263 species and 2 of 32 saddles came out over 4 kJ/mol lower. The largest fall in a barrier was 41 kJ/mol (13%). The reaction enthalpies moved by a mean of 0.1 kJ/mol (0.04%). That leaves out 1 whose repeat hadn't ended.", "products_less_reactants": {"enthalpy_at_298_K_kJ_per_mol": {"ωB97M-V": 6.2, "PBE0-D3(BJ)": 4.4, "r²SCAN-D4": 4.4, "ωB97M(2)": 5.8, "CCSD(T)": 7.7}, "agreement": "The 5 values agree on its sign. They span 3 kJ/mol, or 54% of ωB97M-V's.", "its_parts_kJ_per_mol": {"ωB97M-V electronic energy": 5.5, "spin–orbit shift": 0.0, "PBE0-D3(BJ) zero-point energy": 3.5, "heating to 298 K": -2.7}, "PBE0-D3(BJ)_entropy_at_298_K_J_per_mol_K": 47, "ωB97M-V_Gibbs_energy_at_1_bar_kJ_per_mol": {"298 K": -8, "500 K": -18, "700 K": -29}, "D3(BJ)_dispersion's_part_of_PBE0's_value_kJ_per_mol": 11.0}, "barrier": {"path": "One step, in the reactant's spin, in which one molecule of the co-reactant binds to the centre, and passes a hydrogen to the leaving ligand's donor atom. No other mechanism was searched, and one may be faster. Any complex of the two reactants isn't calculated here. Where a Lewis acid meets a base such as NH3 or H2O, the barrier from their complex can be higher by 100 kJ/mol or more.", "search": "It's the lowest found in 48 tries with the learned potential OrbMol-v2, refined in PBE0-D3(BJ). Only the potential's own saddle, which lies close by, was followed downhill to both sides.", "check_against_measurements": "This kind of step is unchecked, as the check had no such case. A check on 9 measured activation energies (of β-hydride elimination from alkyls of B, Al and Ga, and of the decay of SiH4, Si2H6 and GeH4) missed its marks, as only 5 gave a saddle in PBE0. With ωB97M-V added for such saddles, 9 of the same cases give one, and ωB97M-V is off by a mean of 10 kJ/mol (6.3%), and most on Si2H6, whose saddle lies under its products. Its changes between like molecules are 83% off, and too few are clear for a verdict.", "from_the_separate_reactants_to_the_saddle_without_tunnelling": {"enthalpy_at_298_K_kJ_per_mol": {"ωB97M-V": 51.0, "PBE0-D3(BJ)": 47.1, "r²SCAN-D4": 36.7, "ωB97M(2)": 54.3, "CCSD(T)": 57.4}, "agreement": "The 5 values agree on its sign. They span 21 kJ/mol, or 41% of ωB97M-V's.", "its_parts_kJ_per_mol": {"ωB97M-V electronic energy": 55.6, "spin–orbit shift": 0.0, "PBE0-D3(BJ) zero-point energy": 2.4, "heating to 298 K": -7.0}, "PBE0-D3(BJ)_entropy_at_298_K_J_per_mol_K": -165, "ωB97M-V_Gibbs_energy_at_1_bar_kJ_per_mol": {"298 K": 100, "500 K": 133, "700 K": 166}, "D3(BJ)_dispersion's_part_of_PBE0's_value_kJ_per_mol": -10.0}, "saddle_in_PBE0-D3(BJ)": {"imaginary_wavenumber_cm⁻¹": 865, "breaking": [{"bond": "O–H", "length_Å": 1.283, "order": 0.35}, {"bond": "Ge–O", "length_Å": 1.93, "order": 0.48}], "forming": [{"bond": "O–H", "length_Å": 1.139, "order": 0.47}, {"bond": "Ge–O", "length_Å": 1.997, "order": 0.43}], "moving_hydrogen's_intrinsic_charge_e": 0.39, "centre's_intrinsic_charge_e": 1.61, "atoms_Å": "Ge 0.000 0.000 0.000; C -1.838 -3.191 -0.187; C -1.486 -2.081 -1.151; O -0.210 -1.543 -0.872; H -1.072 -3.969 -0.205; H -1.916 -2.797 0.827; H -2.795 -3.646 -0.456; H -1.454 -2.468 -2.176; H -2.262 -1.309 -1.117; C 1.145 0.380 -3.272; C -0.138 0.872 -2.642; O 0.039 1.220 -1.279; H 0.997 0.183 -4.336; H 1.470 -0.546 -2.795; H 1.934 1.126 -3.167; H -0.484 1.783 -3.140; H -0.924 0.120 -2.757; C 1.297 -2.059 2.489; C 1.997 -1.891 1.162; O 1.738 -0.622 0.564; H 0.215 -1.988 2.370; H 1.615 -1.297 3.204; H 1.531 -3.038 2.911; H 3.081 -1.970 1.271; H 1.664 -2.642 0.446; C -1.586 0.752 3.268; C -1.931 0.939 1.809; O -1.429 -0.126 1.021; H -1.942 -0.216 3.624; H -2.051 1.533 3.873; H -0.506 0.804 3.411; H -3.017 0.938 1.673; H -1.557 1.903 1.456; O 0.880 1.355 1.173; H 1.703 0.372 1.118; H 1.134 2.101 0.625"}}, "rates": {"method": "Transition-state theory for this one path, with no tunnelling or recrossing, for a free precursor molecule in 100 Pa of the co-reactant. It's capped where the step or its reverse would outrun the collisions of hard spheres 5 Å across. Where the two bind by over about 90 kJ/mol, most of the precursor can be held as their complex, and reacts more slowly than this. It's the forward rate alone, in the high-pressure limit, so a small molecule at a reactor's pressure can be far slower, and a surface far faster. The rates aren't checked against measurements, and an error of 10 kJ/mol changes one 8-fold at 300 °C. The methods share their entropies, whose error can be tenfold too, and isn't in the spread.", "200 °C": {"log10_of_the_rate_per_s": {"ωB97M-V": -4.2, "PBE0-D3(BJ)": -3.8, "r²SCAN-D4": -2.7, "ωB97M(2)": -4.6, "CCSD(T)": -5.0}, "spread_across_methods_in_powers_of_ten": 2.3, "in_ωB97M-V": {"set_by": "the saddle", "ΔH_kJ_per_mol": 51, "log10_of_the_prefactor_of_exp(−ΔH/RT)_per_s": 1.3}}, "300 °C": {"log10_of_the_rate_per_s": {"ωB97M-V": -3.2, "PBE0-D3(BJ)": -2.8, "r²SCAN-D4": -1.9, "ωB97M(2)": -3.5, "CCSD(T)": -3.8}, "spread_across_methods_in_powers_of_ten": 1.9, "in_ωB97M-V": {"set_by": "the saddle", "ΔH_kJ_per_mol": 51, "log10_of_the_prefactor_of_exp(−ΔH/RT)_per_s": 1.5}}, "400 °C": {"log10_of_the_rate_per_s": {"ωB97M-V": -2.4, "PBE0-D3(BJ)": -2.1, "r²SCAN-D4": -1.3, "ωB97M(2)": -2.7, "CCSD(T)": -2.9}, "spread_across_methods_in_powers_of_ten": 1.6, "in_ωB97M-V": {"set_by": "the saddle", "ΔH_kJ_per_mol": 52, "log10_of_the_prefactor_of_exp(−ΔH/RT)_per_s": 1.6}}}, "species": [{"species": "Ge(OEt)4", "name": "tetraethoxygermane", "formula": "C8H20GeO4", "spin": "singlet", "starts_relaxed": {"by the learned potential": 68, "by DFT, until clearly higher": 2}, "in_PBE0-D3(BJ)": {"bonds_to_the_centre": [{"ligand": "OEt", "count": 4, "distances_Å": {"Ge–O": 1.752}, "bond_order": 0.78, "relaxed_force_constant_N_per_m": 402, "ligand's_intrinsic_charge_e": -0.41}], "angles_degrees": {"O–Ge–O": [106, 117]}, "centre's_charge_e": {"intrinsic": 1.63, "Bader": 2.48}, "dipole_moment_D": 0.06, "highest_filled_level_eV": -7.91, "orbital_gap_eV": 7.76, "zero_point_energy_kJ_per_mol": 744.1, "entropy_at_298_K_J_per_mol_K": 571, "strongest_harmonic_infrared_bands_[cm⁻¹,km/mol]": [[666, 173], [1100, 391], [1130, 527], [3042, 233], [3123, 145]], "atoms_Å": "Ge 0.000 0.000 0.000; C -1.976 -2.227 -1.523; C -0.792 -2.561 -0.645; O 0.233 -1.580 -0.719; H -2.458 -1.302 -1.198; H -1.663 -2.101 -2.561; H -2.718 -3.028 -1.479; H -1.113 -2.692 0.393; H -0.330 -3.497 -0.969; C -0.188 0.978 -3.213; C -0.391 1.858 -2.001; O -0.959 1.151 -0.907; H 0.204 1.566 -4.046; H -1.131 0.524 -3.521; H 0.523 0.175 -3.001; H 0.556 2.318 -1.701; H -1.093 2.664 -2.229; C 2.676 -0.603 1.888; C 2.718 -0.104 0.463; O 1.597 0.705 0.136; H 1.815 -1.256 2.051; H 2.607 0.232 2.587; H 3.579 -1.174 2.116; H 3.595 0.530 0.307; H 2.788 -0.946 -0.233; C -0.611 1.785 2.774; C -1.557 0.796 2.132; O -0.873 -0.273 1.493; H 0.037 1.286 3.495; H -1.174 2.564 3.293; H 0.020 2.267 2.024; H -2.192 0.329 2.890; H -2.212 1.304 1.418"}}, {"species": "H2O", "name": "water", "formula": "H2O", "smiles": "O", "spin": "singlet"}, {"species": "Ge(OH)(OEt)3", "name": "triethoxy(hydroxy)germane", "formula": "C6H16GeO4", "spin": "singlet", "starts_relaxed": {"by the learned potential": 64, "by DFT, until clearly higher": 3}, "in_PBE0-D3(BJ)": {"bonds_to_the_centre": [{"ligand": "OH", "count": 1, "distances_Å": {"Ge–O": 1.754}, "bond_order": 0.8, "relaxed_force_constant_N_per_m": 412, "ligand's_intrinsic_charge_e": -0.42}, {"ligand": "OEt", "count": 3, "distances_Å": {"Ge–O": 1.746}, "bond_order": 0.79, "relaxed_force_constant_N_per_m": 413, "ligand's_intrinsic_charge_e": -0.41}], "angles_degrees": {"O–Ge–O": [105, 106, 108, 115, 116]}, "centre's_charge_e": {"intrinsic": 1.66, "Bader": 2.49}, "dipole_moment_D": 0.94, "highest_filled_level_eV": -8.0, "orbital_gap_eV": 7.68, "zero_point_energy_kJ_per_mol": 593.9, "entropy_at_298_K_J_per_mol_K": 536, "strongest_harmonic_infrared_bands_[cm⁻¹,km/mol]": [[734, 116], [920, 110], [1100, 242], [1109, 123], [1128, 238]], "atoms_Å": "Ge 0.000 0.000 0.000; O 1.720 0.042 0.341; H 1.989 -0.723 0.853; C 0.921 0.596 -3.132; C -0.461 0.150 -2.714; O -0.443 -0.669 -1.551; H 0.867 1.168 -4.061; H 1.573 -0.264 -3.290; H 1.375 1.235 -2.371; H -0.917 -0.463 -3.495; H -1.108 1.017 -2.551; C -0.840 3.870 0.812; C -0.319 2.488 1.113; O -0.579 1.653 -0.008; H -1.913 3.843 0.619; H -0.657 4.536 1.657; H -0.343 4.282 -0.068; H -0.814 2.081 2.003; H 0.756 2.518 1.317; C -3.041 -0.482 1.407; C -2.001 -1.538 1.110; O -0.675 -1.040 1.236; H -2.986 0.338 0.686; H -2.897 -0.070 2.407; H -4.044 -0.912 1.353; H -2.153 -1.955 0.109; H -2.079 -2.360 1.826"}}, {"species": "EtOH", "name": "ethanol", "formula": "C2H6O", "smiles": "CCO", "spin": "singlet"}], "run_times": ["search over shapes, conformers and spins, with the learned potential OrbMol-v2, 4 runs (3 to 33 atoms): 13 to 1,166 s each on 4 vCPUs (AMD EPYC).", "PBE0-D3(BJ) relaxations and vibrations, in the DFT code, 2 runs (27 to 33 atoms): 189 to 287 s each on 16 vCPUs (AMD EPYC).", "single points in four functionals, with PBE0's charges and bond orders, in the DFT code, 3 runs (27 to 36 atoms): 76 to 141 s each on 16 vCPUs (AMD EPYC).", "PBE0-D3(BJ) relaxations and vibrations, in the DFT code, 2 runs (3 to 9 atoms): 7 to 13 s each on 4 vCPUs (AMD EPYC).", "single points in four functionals, with PBE0's charges and bond orders, in the DFT code, 2 runs (3 to 9 atoms): 13 to 28 s each on 4 vCPUs (AMD EPYC).", "CCSD(T) in a triple-zeta basis, and MP2 in a quadruple-zeta one, in the DFT code (33 atoms): 69 s on one H200.", "CCSD(T) in a triple-zeta basis, and MP2 in a quadruple-zeta one, in the DFT code (3 atoms): 3 s on 4 vCPUs (AMD EPYC).", "CCSD(T) in a triple-zeta basis, and MP2 in a quadruple-zeta one, in the DFT code, 2 runs (27 to 36 atoms): 45 to 95 s each on one H100.", "CCSD(T) in a triple-zeta basis, and MP2 in a quadruple-zeta one, in the DFT code (9 atoms): 7 s on 8 vCPUs (AMD EPYC).", "search for the saddle point, with the learned potential OrbMol-v2 (36 atoms): 1,613 s on 4 vCPUs (AMD EPYC).", "PBE0-D3(BJ) saddle search and vibrations, in the DFT code (36 atoms): 193 s on 16 vCPUs (AMD EPYC)."]}